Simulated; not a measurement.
{"material": "YNiIn", "space_group": "P-62m (189)", "method": "Plane-wave PAW DFT in our DFT code, on a perfect, fully ordered crystal, which may really be disordered, or stable only at another pressure or temperature. The main method, r²SCAN, relaxed it at 0 K within its space group, and searched its primitive cell for a lower electronic or magnetic state. Its Fermi surface is in r²SCAN, PBEsol, LAK (the meta-GGA of Lebeda, Aschebrock and Kümmel), HSE06 and r²SCAN with spin–orbit coupling, all from that structure and any moments, with no further search. Spin–orbit coupling is left out unless it's named. The interpolated bands were cut into sheets at a row of energies, for a thermal mean at 295 K, and Chambers's formula was summed over the electrons' semiclassical orbits on them, without magnetic breakdown. Except in any section on phonons, the scattering isn't calculated. Every state is assumed to have either the same mean free path λ or the same relaxation time, whose size then cancels from the weak-field Hall coefficient. In r²SCAN, PBEsol, LAK, HSE06 and r²SCAN with spin–orbit coupling the sheets are the program's coarser ones, since the run with the usual ones failed. The Hall tensors for assumed scattering in r²SCAN, PBEsol, LAK, HSE06 and r²SCAN with spin–orbit coupling, at 295 K, and any bands' parts of them, come instead from further runs, in which our own code summed the weak-field limit of Chambers's formula over the sheets' triangles, with no orbits. Those sheets were cut at the usual accuracy, though in PBEsol, LAK, HSE06 and r²SCAN with spin–orbit coupling without the program's optional refinement.", "definitions": "The Hall tensor R is that of E = (R B) × J, and is negative for electrons. Its mean is a third of its trace. The Hall density is 1/|eR|, from that mean, and counts the carriers only for a single round pocket. ρλ is the resistivity times an equal path, and its mean is that of the mean conductivity. The Hall mobility is the size of the mean R over the mean resistivity, so in an anisotropic metal it mixes directions. It's left out where the anisotropy is extreme, or puts it above the mobility for every choice of axes. The ballistic conductance is per area of the named plane. x lies along a, y in the plane of a and b, and z at right angles to both.", "tests": "Our tests, as shares of a Hall tensor's largest component (or of 0.5e-10 m³/C, if that is more), for assumed scattering: in the main method, finer meshes and sheets moved about 4,000 metals' tensors at 0 K by a median 0.3%, about one in 100 by over 10%, and the worst by 56%. Our own sum over the triangles stands in for the orbits where the usual sheets failed, where ρλ differs over tenfold between directions, or where the tensors at 0 and 295 K lie very far apart. In PBEsol, VASP with BoltzTraP2 repeated 131 cells of up to 8 atoms within a median 2.5% for equal paths and 5% for equal times, though a tenth were over about 20% off, and the worst 73%. The finer settings moved the mean transverse magnetoresistance at 100 T nm by a median 0.3% of itself and up to 20%, where it's over 0.001%. HSE06's k-mesh is twice as coarse as the others', and neither it nor the phonons' meshes were tested.", "lab_check": "Our Hall coefficients missed their lab check, which was fixed beforehand for equal paths. In 15 nonmagnetic compounds at room temperature, two of them silicides and none an aluminide, the main method's differed from the measured ones by a median 59%, with one sign wrong, and 5 of 14 elements' signs were wrong too. For equal times the compounds' differed by 57%, with no sign wrong. With the phonons' own scattering they differed by 39%, with no sign wrong, in the 14 that gave a value. Most of the measurements are of films or were read off figures, and three doubtful ones were left out. Other studies of three of our worst misses, which we looked for only afterwards, differ from those used by up to tenfold and lie nearer to ours, so these figures may overstate our errors up to twofold.", "series": ["Crystals in P-62m with 3 In, 3 Y and 1+2 X in the primitive cell: Hall coefficients"], "doubts": ["Some of these results are doubtful; see the notes after them."], "with_the_phonons'_scattering": "Its phonons weren't calculated, so its stability is unchecked too.", "Hall_coefficient_at_295_K_for_assumed_scattering_1e-10_m3_C": {"r²SCAN": {"equal_mean_free_paths": {"field along a": 0.978, "field along c": 5.08, "mean": 2.35}, "equal_relaxation_times": {"field along a": 1.75, "field along c": 9.98, "mean": 4.5}}, "PBEsol": {"equal_mean_free_paths": {"field along a": 1.02, "field along c": 6.76, "mean": 2.94}, "equal_relaxation_times": {"field along a": 1.79, "field along c": 11.5, "mean": 5.02}}, "LAK": {"equal_mean_free_paths": {"field along a": 1.13, "field along c": 5.04, "mean": 2.43}, "equal_relaxation_times": {"field along a": 1.68, "field along c": 9.72, "mean": 4.36}}, "HSE06": {"equal_mean_free_paths": {"field along a": 0.399, "field along c": 5.4, "mean": 2.07}, "equal_relaxation_times": {"field along a": 1.53, "field along c": 10.6, "mean": 4.57}}, "r²SCAN with spin–orbit coupling": {"equal_mean_free_paths": {"field along a": 0.935, "field along c": 5.15, "mean": 2.34}, "equal_relaxation_times": {"field along a": 1.65, "field along c": 10.4, "mean": 4.57}}}, "its_mean_for_equal_paths": {"sign": "All 5 methods with a value have it positive, though they share that assumption.", "range_across_methods_1e-10_m3_C": 0.87, "as_percent_of_their_mean_size": 36.0}, "from_that_mean": {"r²SCAN": {"sign": "as of holes", "Hall_density_1e22_per_cm3": 2.66, "Hall_density_per_atom": 0.533, "Hall_mobility_for_each_nm_of_path_cm2_V_s": 1.7}, "PBEsol": {"sign": "as of holes", "Hall_density_1e22_per_cm3": 2.13, "Hall_density_per_atom": 0.426, "Hall_mobility_for_each_nm_of_path_cm2_V_s": 2.09}, "LAK": {"sign": "as of holes", "Hall_density_1e22_per_cm3": 2.57, "Hall_density_per_atom": 0.514, "Hall_mobility_for_each_nm_of_path_cm2_V_s": 1.77}, "HSE06": {"sign": "as of holes", "Hall_density_1e22_per_cm3": 3.02, "Hall_density_per_atom": 0.605, "Hall_mobility_for_each_nm_of_path_cm2_V_s": 1.49}, "r²SCAN with spin–orbit coupling": {"sign": "as of holes", "Hall_density_1e22_per_cm3": 2.67, "Hall_density_per_atom": 0.534, "Hall_mobility_for_each_nm_of_path_cm2_V_s": 1.64}}, "by_band_in_r²SCAN_for_equal_paths": {"about": "The bands near the Fermi level, upwards in energy, but for those with next to no part. Two that a screw axis sticks together on a face of the zone count as one.", "bands": [{"percent_of_the_conductivity": 2.8, "part_of_the_mean_Hall_coefficient_1e-10_m3_C": 1.07}, {"percent_of_the_conductivity": 27.3, "part_of_the_mean_Hall_coefficient_1e-10_m3_C": 1.39}, {"percent_of_the_conductivity": 21.8, "part_of_the_mean_Hall_coefficient_1e-10_m3_C": 0.441}, {"percent_of_the_conductivity": 25.9, "part_of_the_mean_Hall_coefficient_1e-10_m3_C": -0.118}, {"percent_of_the_conductivity": 18.5, "part_of_the_mean_Hall_coefficient_1e-10_m3_C": 0.201}, {"percent_of_the_conductivity": 3.7, "part_of_the_mean_Hall_coefficient_1e-10_m3_C": -0.631}]}, "magnetoresistance": {"about": "The rise of the resistivity in a field, in % and to no finer than 0.001, for equal paths. It depends only on the field times the path. A mean is over fields and currents along x, y and z. These values have no lab check.", "transverse_mean": {"r²SCAN": {"100 T nm": 2.4, "1000 T nm": 50.0}, "PBEsol": {"100 T nm": 2.4, "1000 T nm": 54.0}, "LAK": {"100 T nm": 2.4, "1000 T nm": 48.0}, "HSE06": {"100 T nm": 2.8, "1000 T nm": 53.0}, "r²SCAN with spin–orbit coupling": {"100 T nm": 2.2, "1000 T nm": 49.0}}, "longitudinal_mean": {"r²SCAN": {"100 T nm": 1.2, "1000 T nm": 19.0}, "PBEsol": {"100 T nm": 1.2, "1000 T nm": 20.0}, "LAK": {"100 T nm": 1.2, "1000 T nm": 19.0}, "HSE06": {"100 T nm": 1.3, "1000 T nm": 20.0}, "r²SCAN with spin–orbit coupling": {"100 T nm": 1.1, "1000 T nm": 19.0}}, "in_r²SCAN_at_100_T_nm": {"field along x": {"current along x": 1.6, "current along y": 3.8, "current along z": 1.7}, "field along y": {"current along x": 3.8, "current along y": 1.7, "current along z": 1.7}, "field along z": {"current along x": 1.7, "current along y": 1.7, "current along z": 0.32}}}, "Fermi_surface": {"r²SCAN": {"rho_lambda_1e-16_ohm_m2": {"along a": 18.6, "along c": 9.15, "mean": 13.8}, "mean_speed_1e5_m_s": 4.15, "ballistic_conductance_1e15_S_m2": {"(0001)": 0.632, "(10-10)": 0.408, "(11-20)": 0.412, "(10-11)": 0.646}}, "PBEsol": {"rho_lambda_1e-16_ohm_m2": {"along a": 18.9, "along c": 9.3, "mean": 14.1}, "mean_speed_1e5_m_s": 3.83, "ballistic_conductance_1e15_S_m2": {"(0001)": 0.626, "(10-10)": 0.405, "(11-20)": 0.407, "(10-11)": 0.635}}, "LAK": {"rho_lambda_1e-16_ohm_m2": {"along a": 18.7, "along c": 8.97, "mean": 13.7}, "mean_speed_1e5_m_s": 4.25, "ballistic_conductance_1e15_S_m2": {"(0001)": 0.644, "(10-10)": 0.404, "(11-20)": 0.411, "(10-11)": 0.654}}, "HSE06": {"rho_lambda_1e-16_ohm_m2": {"along a": 18.3, "along c": 9.3, "mean": 13.8}, "mean_speed_1e5_m_s": 5.11, "ballistic_conductance_1e15_S_m2": {"(0001)": 0.618, "(10-10)": 0.406, "(11-20)": 0.405, "(10-11)": 0.64}}, "r²SCAN with spin–orbit coupling": {"rho_lambda_1e-16_ohm_m2": {"along a": 19.5, "along c": 9.33, "mean": 14.3}, "mean_speed_1e5_m_s": 4.11, "ballistic_conductance_1e15_S_m2": {"(0001)": 0.618, "(10-10)": 0.39, "(11-20)": 0.396, "(10-11)": 0.628}}}, "at_0_K": {"Hall_coefficient_1e-10_m3_C": {"r²SCAN": {"equal_mean_free_paths": {"field along a": 1.56, "field along c": 2.71, "mean": 1.94}, "equal_relaxation_times": {"field along a": 1.79, "field along c": 9.84, "mean": 4.48}}}, "largest_change_of_a_component_with_finer_meshes_and_sheets_in_r²SCAN": {"equal_mean_free_paths": {"1e-10_m3_C": 0.015, "percent_of_the_largest_component": 0.6}, "equal_relaxation_times": {"1e-10_m3_C": 0.053, "percent_of_the_largest_component": 0.5}}}, "copper_calculated_likewise": {"Hall_coefficient_at_295_K_1e-10_m3_C": {"with_the_phonons'_scattering": {"r²SCAN": -0.399, "PBEsol": -0.389, "RPBE": -0.477}, "equal_mean_free_paths": {"r²SCAN": -0.357, "PBEsol": -0.358, "LAK": -0.35, "HSE06": -0.375}, "equal_relaxation_times": {"r²SCAN": -0.452, "PBEsol": -0.453, "LAK": -0.444, "HSE06": -0.472}}, "transverse_magnetoresistance_at_100_T_nm_percent": {"r²SCAN": 0.027, "PBEsol": 0.027, "LAK": 0.027, "HSE06": 0.028}}, "structure_in_r²SCAN": {"conventional_cell": {"lengths_A": [7.4082, 7.4082, 3.7922], "angles_deg": [90.0, 90.0, 120.0]}, "primitive_vectors_A": [[7.4082, 0.0, 0.0], [-3.7041, 6.4157, 0.0], [0.0, 0.0, 3.7922]], "fractional_sites": [["Y", 0.4114, 0.0, 0.0], ["Y", 0.0, 0.4114, 0.0], ["Y", 0.5886, 0.5886, 0.0], ["Ni", 0.0, 0.0, 0.0], ["Ni", 0.3333, 0.6667, 0.5], ["Ni", 0.6667, 0.3333, 0.5], ["In", 0.7474, 0.0, 0.5], ["In", 0.0, 0.7474, 0.5], ["In", 0.2526, 0.2526, 0.5]]}, "notes_on_the_results": {"doubts": ["In HSE06 the program warned of a possible lower state, with a gap or unpaired spins, though true metals can get that warning too. None was searched for.", "In r²SCAN its ρλ differs 2-fold between directions, so a polycrystal's Hall coefficient can lie far from this mean."]}, "run_times": ["r²SCAN relaxation of the crystal, with a search for lower electronic states, in our DFT code (9 atoms): 137 s on 32 vCPUs (AMD EPYC).", "r²SCAN Fermi sheets at 295 K, with their orbits in a magnetic field, in our DFT code, in which at least one calculation stopped for want of memory: 85 s on 16 vCPUs (AMD EPYC).", "r²SCAN Fermi sheets at 295 K, with their orbits in a magnetic field, in our DFT code (9 atoms): 78 s on 16 vCPUs (AMD EPYC 9755).", "r²SCAN Fermi sheets at 0 K, with their orbits in a magnetic field, in our DFT code, 2 runs (9 atoms): 49 to 177 s each on 16 vCPUs (Intel Xeon).", "PBEsol Fermi sheets at 295 K, with their orbits in a magnetic field, in our DFT code, in which at least one calculation stopped for want of memory: 71 s on 16 vCPUs (AMD EPYC).", "PBEsol Fermi sheets at 295 K, with their orbits in a magnetic field, in our DFT code (9 atoms): 61 s on 16 vCPUs (Intel Xeon).", "LAK Fermi sheets at 295 K, with their orbits in a magnetic field, in our DFT code, in which at least one calculation stopped for want of memory: 104 s on 16 vCPUs (AMD EPYC).", "LAK Fermi sheets at 295 K, with their orbits in a magnetic field, in our DFT code (9 atoms): 49 s on 16 vCPUs (Intel Xeon).", "HSE06 Fermi sheets at 295 K, with their orbits in a magnetic field, in our DFT code, in which at least one calculation stopped for want of memory: 343 s on 16 vCPUs (Intel Xeon).", "HSE06 Fermi sheets at 295 K, with their orbits in a magnetic field, in our DFT code (9 atoms): 68 s on 16 vCPUs (Intel Xeon).", "r²SCAN with spin–orbit coupling Fermi sheets at 295 K, with their orbits in a magnetic field, in our DFT code, in which at least one calculation stopped for want of memory: 282 s on 16 vCPUs (Intel Xeon).", "r²SCAN with spin–orbit coupling Fermi sheets at 295 K, with their orbits in a magnetic field, in our DFT code (9 atoms): 190 s on 16 vCPUs (Intel Xeon).", "r²SCAN Fermi sheets at 295 K, for the sum over their triangles, in our DFT code (9 atoms): 357 s on 16 vCPUs (Intel Xeon).", "PBEsol Fermi sheets at 295 K, for the sum over their triangles, in our DFT code (9 atoms): 26 s on 16 vCPUs (AMD EPYC).", "LAK Fermi sheets at 295 K, for the sum over their triangles, in our DFT code (9 atoms): 46 s on 16 vCPUs (AMD EPYC).", "HSE06 Fermi sheets at 295 K, for the sum over their triangles, in our DFT code (9 atoms): 171 s on 16 vCPUs (Intel Xeon).", "r²SCAN with spin–orbit coupling Fermi sheets at 295 K, for the sum over their triangles, in our DFT code (9 atoms): 93 s on 16 vCPUs (AMD EPYC)."]}